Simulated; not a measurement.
{"formula": "BaSr2F8", "space_group": "Cm", "property": "effective masses", "method": {"name": "r²SCAN without spin–orbit coupling or phonons, as the bare bands' conductivity masses, averaged over each edge's carriers at 300 K", "program": "The DFT code and BoltzTraP2 26.3.1"}, "notes": ["A carrier's mass is the harmonic mean over directions.", "The distance to the next band is the least at one k-point, among the states within 0.1 eV of the edge.", "A density-of-states mass is that of one band with both spins which would hold as many carriers.", "The moments are held in their order, which a real crystal may have lost at 300 K. Another order, even of nearly the same energy, can halve or double a heavy mass.", "Values are capped at 50 mₑ. A heavier mass is only rough, and the interpolation's noise can make it far too light.", "Coordinates of k are in the reciprocal axes of the conventional cell.", "The remaining notes are on the crystal's structure and ground state.", "Where the moments lie on non-metals, the gap in r²SCAN can be far narrower than a hybrid functional's.", "r²SCAN can choose the wrong magnetic order, or give one to a crystal that really has none."], "caution": "Some of these results are doubtful; see the notes after them.", "values": {"electron_mass_mₑ": 46, "electron_masses_by_direction_mₑ": {"at 4° from a": 36, "along b": 36, "at 4° from the normal to the ab plane": "over 50"}, "electron_density_of_states_mass_mₑ": 13, "effective_density_of_conduction_states_at_300_K_per_cm3": 1.2e+21, "conduction_bottom_at": "zone-boundary point k = (0, 1, 0)", "distance_to_the_next_conduction_band_of_its_spin_eV": 0.22, "distance_to_the_conduction_bottom_of_the_other_spin_eV": "over 5", "hole_mass_mₑ": 17, "hole_masses_by_direction_mₑ": {"at 6° from the normal to the ab plane": 10, "along b": 17, "at 6° from a": "over 50"}, "hole_density_of_states_mass_mₑ": 12, "effective_density_of_valence_states_at_300_K_per_cm3": 1e+21, "valence_top_at": "near k = (0.47, 0, 0.02)", "distance_to_the_next_valence_band_of_its_spin_eV": 0.0, "distance_to_the_valence_top_of_the_other_spin_eV": 0.04}, "structure": {"cell": {"a": 7.484, "b": 11.057, "c": 4.269, "beta": 95.5}, "sites": [["Ba", "2a", 0, 0, 0], ["Sr", "4b", 0.0413, 0.316, 0.4927], ["F", "2a", 0.4524, 0, 0.1429], ["F", "2a", 0.6298, 0, 0.838], ["F", "4b", 0.0985, 0.2299, 0.0045], ["F", "4b", 0.2333, 0.0885, 0.5423], ["F", "4b", 0.3563, 0.3666, 0.479]], "relaxed_in": "r²SCAN", "starting_structure": "a calculated one from the Alexandria database"}, "ground_state": {"method": "r²SCAN", "program": "dft", "energy_above_hull_meV_per_atom": 71, "magnetic_order": "ferromagnetic", "kind_of_order_is_decided_in_this_method": false}, "notes_on_the_results": {"notes": ["Electrons, whose edge lies at the zone-boundary point k = (0, 1, 0): 35.8 mₑ at 4° from a, 36.2 along b and 110 at 4° from the normal to the ab plane, with a harmonic mean of 46.2. Their density-of-states mass, that of one band with both spins which would hold as many carriers as all their valleys do, is 13.1 mₑ. At the edge's own wavevector, the next band of its spin lies 0.36 eV higher. Among the states within 0.1 eV of the edge, that vertical distance falls to about 0.22 eV. The other spin's edge lies about 6.70 eV higher.", "Holes, whose edge lies at a point near k = (0.47, 0, 0.02): 10.4 mₑ at 6° from the normal to the ab plane, 16.6 along b and 50 at 6° from a, with a harmonic mean of 17.0. Their density-of-states mass, that of one band with both spins which would hold as many carriers as all their valleys do, is 12.0 mₑ. At the edge's own wavevector, the next band of its spin lies 0.25 eV lower. Among the states within 0.1 eV of the edge, that vertical distance falls to zero. The other spin's edge lies about 0.04 eV lower.", "The gap of these bands, 1.33 eV, is well under HSE06's, 3.07, so their edges may be other states than the real ones, or have other shapes.", "The remaining notes are on the crystal's structure and ground state.", "The magnetic order is undecided, since the lowest states are too close to rank with confidence."], "on_the_method": {"known_error": "We have no test on magnets or on bands as narrow as its electrons' and holes', whose masses depend strongly on the functional, and whose real carriers often hop as small polarons."}}, "run_times": {"this_property": ["r²SCAN single point with band energies, 5 runs (11 atoms, 240 k-points, spin-polarised): from 16 s (bands at 1 k-point) to 42 s (bands at 320 k-points) on 16 vCPUs (AMD EPYC), summing to 2.7 min.", "BoltzTraP2, band interpolation and Boltzmann transport (11 atoms, 13 bands, 363 irreducible k-points): 6 s on 4 vCPUs (AMD EPYC).", "Together these used 44 vCPU-minutes."]}}